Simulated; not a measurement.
{"formula": "YCo2Al", "space_group": "Pmma", "property": "plasma frequency and Fermi velocity", "method": {"name": "r²SCAN", "program": "The DFT code and BoltzTraP2 26.3.1", "known_error": "In our tests on 28 metals, its plasma frequencies missed the measured ones by 13% in the median and were mostly too high, most of all in the magnets Fe and FeSn, at 1.7 and 2.6 times the measured."}, "notes": ["BoltzTraP2 interpolated the bands from 664 irreducible k-points. The sums over the Fermi surface are at 300 K, without spin–orbit coupling. The plasma frequency is Drude's, unscreened. All electrons are taken to have one mean free path λ, which isn't calculated. Correlations that make electrons heavier are left out.", "These are the figures of the magnetic order that is given, and can change much with that order.", "The remaining notes are on the crystal's structure and ground state.", "r²SCAN puts the magnetic metals Cr, Fe and Co too low in energy beside many of their compounds, so one that has been made can seem unstable, most of all where that element is among its competing phases.", "r²SCAN can give a metal moments that are too large, or that the real one lacks, and can choose the wrong order."], "caution": "The crystal's structure or ground state is in some doubt; see the notes after the results.", "values": {"plasma_frequency_eV": 3.17, "rms_fermi_velocity_1e5_m_per_s": 3.21, "resistivity_times_mean_free_path_1e-16_ohm_m2": 18.0, "lowest_plasma_frequency_eV": 2.31, "highest_plasma_frequency_eV": 3.71, "resistivity_times_mean_free_path_along_best_axis_1e-16_ohm_m2": 13.7, "resistivity_times_mean_free_path_along_worst_axis_1e-16_ohm_m2": 38.7, "spin_polarisation_of_current_percent": 41}, "structure": {"cell": {"a": 4.895, "b": 3.965, "c": 6.904}, "sites": [["Y", "2e", 0.25, 0, 0.3111], ["Co", "2b", 0, 0.5, 0], ["Co", "2e", 0.25, 0, 0.9019], ["Al", "2f", 0.25, 0.5, 0.6665]], "relaxed_in": "r²SCAN", "starting_structure": "a calculated one from the Alexandria database"}, "ground_state": {"method": "r²SCAN", "program": "dft", "energy_above_hull_meV_per_atom": 32, "magnetic_order": "ferromagnetic", "kind_of_order_is_decided_in_this_method": false}, "notes_on_the_results": {"notes": ["The plasma frequency is 3.71 eV along b, 3.34 along a and 2.31 along c, with a root mean square of 3.17.", "The resistivity times λ is 13.7 × 10⁻¹⁶ Ω m² along b, 14.8 along a and 38.7 along c, with a harmonic mean of 18.0.", "The mean plasma frequency is 2.67 eV for the majority spin and 1.72 eV for the minority spin, which add in squares. In these sums the two spins have 0.22 and 0.41 states per eV and atom, with root-mean-square velocities of 4.58 and 2.15 × 10⁵ m/s. With one relaxation time, the current's spin polarisation is 41%, in favour of the majority spin.", "The remaining notes are on the crystal's structure and ground state.", "The magnetic order is undecided, since the lowest states are too close to rank with confidence."]}, "run_times": {"this_property": ["r²SCAN single point with band energies, 5 runs (8 atoms, 660 k-points, spin-polarised): from 17 s (bands at 105 k-points) to 23 s (bands at 320 k-points) on 16 vCPUs (AMD EPYC), summing to 1.7 min.", "BoltzTraP2, band interpolation and Boltzmann transport, 3 runs (8 atoms, 14 bands): from 6 s (105 irreducible k-points) to 11 s (664 irreducible k-points) on 4 vCPUs (AMD EPYC), summing to 24 s.", "Together these used 28 vCPU-minutes."]}}